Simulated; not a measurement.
{"formula": "Sc4FeGa12", "space_group": "Im-3m", "property": "plasma frequency and Fermi velocity", "method": {"name": "r²SCAN", "program": "The DFT code and BoltzTraP2 26.3.1", "known_error": "In our tests on 28 metals, its plasma frequencies missed the measured ones by 13% in the median and were mostly too high, most of all in the magnets Fe and FeSn, at 1.7 and 2.6 times the measured."}, "notes": ["BoltzTraP2 interpolated the bands from 1330 irreducible k-points. The sums over the Fermi surface are at 300 K, without spin–orbit coupling. The plasma frequency is Drude's, unscreened. All electrons are taken to have one mean free path λ, which isn't calculated. Correlations that make electrons heavier are left out.", "These are the figures of the magnetic order that is given, and can change much with that order.", "The remaining notes are on the crystal's structure and ground state.", "r²SCAN puts the magnetic metals Cr, Fe and Co too low in energy beside many of their compounds, so one that has been made can seem unstable, most of all where that element is among its competing phases.", "r²SCAN can give a metal moments that are too large, or that the real one lacks, and can choose the wrong order."], "structure": {"cell": {"a": 8.275}, "sites": [["Sc", "8c", 0.25, 0.25, 0.25], ["Fe", "2a", 0, 0, 0], ["Ga", "12d", 0.25, 0, 0.5], ["Ga", "12e", 0.2866, 0, 0]], "relaxed_in": "r²SCAN", "starting_structure": "a calculated one from the Alexandria database"}, "values": {"plasma_frequency_eV": 3.95, "rms_fermi_velocity_1e5_m_per_s": 5.63, "resistivity_times_mean_free_path_1e-16_ohm_m2": 19.3, "spin_polarisation_of_current_percent": -19}, "ground_state": {"method": "r²SCAN", "program": "dft", "energy_above_hull_meV_per_atom": 15, "magnetic_order": "ferromagnetic"}, "notes_on_the_results": {"notes": ["The mean plasma frequency is 2.52 eV for the majority spin and 3.04 eV for the minority spin, which add in squares. In these sums the two spins have 0.09 and 0.22 states per eV and atom, with root-mean-square velocities of 6.54 and 5.19 × 10⁵ m/s. With one relaxation time, the current's spin polarisation is 19%, in favour of the minority spin."]}, "run_times": {"this_property": ["r²SCAN single point with band energies, 12 runs (17 atoms, 8×8×8 k-mesh, spin-polarised): from 12 s (bands at 20 k-points) to 89 s (bands at 665 k-points) on 16 vCPUs (AMD EPYC), summing to 12 min.", "BoltzTraP2, band interpolation and Boltzmann transport, 6 runs (17 atoms): from 9 s (11 bands, 20 irreducible k-points) to 49 s (12 bands, 1,330 irreducible k-points) on 4 vCPUs (AMD EPYC), summing to 1.9 min.", "Together these used 3.4 vCPU-hours."]}}